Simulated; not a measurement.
{"material": "amorphous SiO₂/largely crystalline HfO₂ with an oxide layer of 50% Eu and 50% Zr", "family": "dipole layers between amorphous silica and largely crystalline hafnia", "design": {"dopant": "Zr", "codopant": "Eu", "share": 50}, "added_cations_1e14_per_cm2": {"Eu": 3.63, "Zr": 3.63}, "method": "Learned potentials made this structure. NEP89 quenched the two films, and PET-MAD relaxed them, and then, with every mass set to 25 u, melted the middle of the stack at 5000 K, held it at 3200 K for 4.5 ps, cooled it to 1400 K in 9 ps and then to 100 K, and relaxed it. r²SCAN in VASP at 420 eV (PAW, Γ point, dipole correction) then relaxed it for up to 12 steps, towards 0.12 eV/Å. Atoms tagged 0 stayed where the potentials put them, and those tagged 2 moved as one body. A threshold shift is the vacuum step of a blank, which is the same stack with a layer of HfO₂, less this stack's. The learned potential is poor for open 4f shells, so it melted Y in place of Eu, and only the DFT relaxation tells the two apart. There Eu is trivalent, with its 4f electrons held in the core, so their levels are left out of the gap. Our DFT code has no PAW file of Eu, Gd or Yb with 4f in the core, so VASP calculated these cells. The undoped ones are our DFT code's.", "check_against_measurements": "This method missed its check: for six elements, differences between mean shifts were 0.32 V off, where 0.25 was allowed and predicting no change gives 0.44. That supports a large change's direction, and not its size. The other quantities are unchecked. No measured shift was compared for Eu. No measured shift was compared for Zr.", "limits": "There is no silicon channel, gate metal or fixed charge, and the layer was put at the interface by hand. The potentials have no explicit long-range electrostatics. PET-MAD's energies favour large dipoles more than r²SCAN's do, so it probably exaggerates differences between layers. The slab's free faces can set its gap. The melt's height is fixed by an assumed volume for each oxide, which the added thickness mostly repeats.", "note": "This is one small glass. Its step scatters from glass to glass by 0.6 to 1.2 V, depending on the layer, so only the mean of many is a prediction. A state's shares are of its weight inside VASP's PAW spheres, and another division would give other shares.", "zero_of_the_shifts": "The blank only adds HfO₂ to HfO₂, which should shift nothing, yet its vacuum step lies 0.26 ± 0.05 V from that of the stack with no layer, for an unknown cause. So the zero of these shifts is unsure by about that much, and those from the blank were mostly more negative than the measured ones.", "threshold_shift_of_all_cells_V": {"mean": -0.274, "standard_error": 0.07, "cells": 127, "mean_from_the_stack_with_no_layer": -0.013}, "r2SCAN": {"vacuum_step_hafnia_less_silica_eV": -0.801, "slab_gap_eV": 4.253, "highest_filled_state_shares": {"O": 0.92, "Si": 0.0, "Hf": 0.02, "Eu": 0.04, "Zr": 0.02}, "lowest_empty_state_shares": {"O": 0.14, "Si": 0.0, "Hf": 0.86, "Eu": 0.0, "Zr": 0.0}, "threshold_shift_V": -0.15, "largest_force_left_eV_per_angstrom": 0.114, "dopants": {"Eu": {"effective_coordination_number": 4.76, "oxygen_bond_angstrom": 2.281, "share_of_its_oxygens_on_Si": 0.41, "share_of_its_oxygens_on_Hf": 0.59}, "Zr": {"effective_coordination_number": 5.53, "oxygen_bond_angstrom": 2.097, "share_of_its_oxygens_on_Si": 0.16, "share_of_its_oxygens_on_Hf": 0.74}}, "Si_O_Si_bridges": 43, "oxygens_on_one_Si": 10, "O_O_bonds": 0}, "structure_from_the_learned_potentials": {"cell_angstrom": [10.5, 10.5, 29.0], "elements": "O O O O Si O O Si O O O Si O O Si O O Si O O O O O O O O O O Si O Si O Si O O Si O Si O O O O Si O Si O O Si O O Si Si Si O O Si O O O O O Si Si O Si Si O Si Si Si O O O O O O O O O O Hf Hf Hf Hf Hf O Hf O O Hf Hf O O O O O O O O Hf O O O Hf Hf O Hf O O Hf Hf O Hf O O Hf O O O O O O Hf O O Hf Hf Hf O O Hf Hf Hf O Hf O O O O O O O O O Eu O Zr O Eu O O O O Zr Eu Zr O O O O O O O Eu O Zr", "tags": "0100001010110000100011001011011001110111011010101010100011111110001101102121212122212111221212222211221212211112222121111221121121112222111112211111111111111111111111", "positions_angstrom": [[1.927, 1.31, 7.605], [9.195, 6.766, 9.868], [3.949, 4.829, 5.834], [0.362, 1.265, 5.484], [1.901, 1.433, 5.972], [4.692, 8.739, 5.35], [0.977, 5.513, 14.511], [2.369, 4.428, 5.964], [2.542, 0.054, 16.142], [0.579, 6.617, 7.407], [0.898, 7.872, 10.5], [5.874, 5.241, 11.699], [9.398, 4.539, 7.185], [5.057, 4.369, 8.034], [8.849, 8.543, 6.029], [2.846, 0.21, 5.457], [10.445, 10.016, 12.004], [0.757, 1.27, 8.721], [10.086, 7.746, 5.308], [2.122, 8.178, 5.828], [7.27, 2.469, 14.116], [9.126, 4.698, 13.555], [7.41, 8.107, 5.396], [7.438, 3.297, 8.41], [5.042, 2.34, 9.522], [5.612, 6.641, 6.643], [4.585, 7.999, 9.583], [5.855, 8.358, 12.062], [5.364, 5.053, 6.603], [2.147, 0.133, 13.259], [5.125, 1.161, 10.602], [6.166, 9.104, 7.468], [8.04, 3.655, 6.933], [3.365, 8.749, 11.848], [0.306, 5.869, 12.002], [8.634, 8.117, 9.177], [9.86, 1.13, 7.917], [9.509, 9.267, 13.226], [4.596, 2.102, 14.085], [0.746, 2.394, 9.839], [2.357, 2.89, 5.41], [7.2, 8.141, 9.938], [0.21, 4.798, 13.265], [6.804, 4.389, 6.122], [3.568, 10.202, 12.649], [1.598, 4.3, 7.419], [6.085, 1.636, 11.835], [5.981, 8.136, 6.16], [8.561, 8.304, 12.309], [1.528, 5.65, 5.209], [5.908, 2.518, 13.253], [9.491, 1.085, 6.329], [5.974, 3.576, 9.072], [8.904, 10.156, 5.878], [3.611, 9.394, 7.656], [0.962, 7.053, 5.89], [5.793, 4.154, 12.897], [9.381, 9.422, 9.728], [0.515, 5.184, 9.514], [1.197, 10.458, 9.731], [6.198, 4.462, 10.357], [7.294, 7.744, 11.535], [4.516, 7.809, 11.193], [8.875, 8.168, 7.603], [4.966, 9.235, 8.546], [0.256, 5.11, 7.923], [7.176, 6.176, 11.841], [0.145, 6.393, 10.525], [3.306, 9.262, 6.056], [0.283, 9.373, 10.505], [5.392, 10.389, 9.635], [8.444, 2.309, 6.109], [2.505, 6.624, 23.729], [6.805, 6.532, 14.552], [2.501, 1.375, 23.732], [2.803, 7.822, 19.191], [6.003, 9.064, 23.788], [5.93, 2.721, 19.711], [4.25, 1.414, 21.778], [4.394, 2.471, 17.677], [9.504, 5.253, 22.258], [4.253, 2.667, 23.362], [0.754, 7.916, 23.359], [5.499, 8.037, 14.646], [7.752, 7.917, 23.359], [9.494, 0.338, 20.081], [0.94, 6.711, 19.614], [6.015, 0.211, 20.087], [7.752, 1.417, 21.777], [0.753, 2.666, 23.36], [0.76, 1.799, 19.729], [2.504, 9.065, 23.791], [4.209, 10.335, 18.167], [0.755, 4.138, 21.971], [0.749, 1.416, 21.776], [2.504, 3.816, 23.789], [9.502, 6.621, 23.73], [7.75, 6.666, 21.775], [0.717, 5.61, 17.918], [2.276, 9.451, 18.124], [6.001, 6.623, 23.73], [9.503, 3.812, 23.783], [7.72, 0.373, 18.125], [2.506, 0.003, 22.263], [9.483, 9.785, 18.311], [6.003, 1.374, 23.732], [6.003, 5.253, 22.259], [4.313, 5.279, 18.073], [9.51, 5.82, 19.968], [7.519, 6.807, 19.663], [4.26, 6.513, 19.645], [7.753, 9.39, 21.972], [6.003, 0.003, 22.262], [9.504, 9.061, 23.783], [6.004, 3.815, 23.786], [7.729, 1.744, 19.661], [4.251, 6.664, 21.773], [9.517, 2.938, 19.93], [8.108, 8.326, 18.453], [2.486, 5.464, 20.155], [2.546, 2.717, 19.562], [4.253, 4.138, 21.972], [4.253, 7.915, 23.36], [6.097, 0.696, 16.142], [6.171, 4.006, 16.082], [7.754, 2.667, 23.36], [6.135, 9.54, 18.121], [4.188, 1.373, 15.924], [4.253, 9.388, 21.973], [0.853, 0.473, 18.155], [0.723, 1.551, 16.326], [4.243, 1.421, 19.589], [9.505, 0.003, 22.26], [0.757, 9.389, 21.973], [2.504, 5.252, 22.259], [7.753, 4.139, 21.971], [5.802, 8.507, 16.497], [5.98, 5.481, 20.211], [0.461, 2.921, 17.833], [0.379, 8.527, 19.052], [1.538, 8.186, 16.687], [9.504, 1.371, 23.732], [0.752, 6.664, 21.775], [9.631, 2.277, 15.458], [0.027, 6.682, 15.895], [7.536, 5.453, 18.272], [7.614, 4.743, 14.853], [4.521, 9.868, 13.91], [2.2, 8.812, 14.738], [10.476, 8.424, 14.206], [3.728, 0.846, 11.438], [3.761, 7.344, 14.696], [2.395, 2.628, 15.993], [8.074, 1.016, 15.496], [2.529, 3.987, 17.734], [6.004, 4.02, 18.0], [7.89, 2.94, 17.967], [2.481, 0.198, 20.116], [0.869, 3.383, 12.848], [8.509, 10.302, 13.942], [9.678, 10.385, 16.398], [9.039, 5.12, 16.291], [5.747, 7.92, 19.361], [1.293, 1.693, 11.801], [4.547, 6.209, 11.541], [9.359, 4.353, 18.244]]}, "structure_after_r2SCAN": {"cell_angstrom": [10.5, 10.5, 29.0], "elements": "O O O O Si O O Si O O O Si O O Si O O Si O O O O O O O O O O Si O Si O Si O O Si O Si O O O O Si O Si O O Si O O Si Si Si O O Si O O O O O Si Si O Si Si O Si Si Si O O O O O O O O O O Hf Hf Hf Hf Hf O Hf O O Hf Hf O O O O O O O O Hf O O O Hf Hf O Hf O O Hf Hf O Hf O O Hf O O O O O O Hf O O Hf Hf Hf O O Hf Hf Hf O Hf O O O O O O O O O Eu O Zr O Eu O O O O Zr Eu Zr O O O O O O O Eu O Zr", "tags": "0100001010110000100011001011011001110111011010101010100011111110001101102121212122212111221212222211221212211112222121111221121121112222111112211111111111111111111111", "positions_angstrom": [[1.927, 1.31, 7.605], [9.171, 6.78, 9.869], [3.949, 4.829, 5.834], [0.362, 1.265, 5.484], [1.901, 1.433, 5.972], [4.692, 8.739, 5.35], [0.891, 5.799, 14.539], [2.369, 4.428, 5.964], [2.366, 0.051, 15.988], [0.579, 6.617, 7.407], [0.828, 7.96, 10.477], [5.769, 5.215, 11.653], [9.398, 4.539, 7.185], [5.057, 4.369, 8.034], [8.849, 8.543, 6.029], [2.846, 0.21, 5.457], [10.274, 10.114, 11.969], [0.757, 1.27, 8.721], [10.086, 7.746, 5.308], [2.122, 8.178, 5.828], [7.15, 2.49, 14.079], [9.13, 4.813, 13.465], [7.41, 8.107, 5.396], [7.438, 3.297, 8.41], [5.041, 2.255, 9.401], [5.612, 6.641, 6.643], [4.537, 7.98, 9.539], [5.784, 8.316, 12.005], [5.364, 5.053, 6.603], [2.06, 0.113, 13.158], [5.09, 1.148, 10.56], [6.166, 9.104, 7.468], [8.04, 3.655, 6.933], [3.286, 8.731, 11.781], [0.378, 5.98, 11.988], [8.591, 8.119, 9.164], [9.86, 1.13, 7.917], [9.327, 9.322, 13.14], [4.453, 2.108, 13.991], [0.746, 2.435, 9.802], [2.357, 2.89, 5.41], [7.129, 8.072, 9.86], [0.226, 4.972, 13.287], [6.804, 4.389, 6.122], [3.484, 10.204, 12.557], [1.598, 4.3, 7.419], [6.007, 1.679, 11.795], [5.981, 8.136, 6.16], [8.482, 8.292, 12.199], [1.528, 5.65, 5.209], [5.79, 2.537, 13.217], [9.491, 1.085, 6.329], [5.956, 3.53, 9.045], [8.904, 10.156, 5.878], [3.611, 9.394, 7.656], [0.962, 7.053, 5.89], [5.694, 4.182, 12.895], [9.276, 9.46, 9.714], [0.519, 5.231, 9.512], [1.132, 10.473, 9.716], [6.107, 4.349, 10.377], [7.216, 7.698, 11.462], [4.435, 7.782, 11.143], [8.875, 8.168, 7.603], [4.966, 9.235, 8.546], [0.256, 5.11, 7.923], [7.086, 6.134, 11.768], [0.138, 6.453, 10.508], [3.306, 9.262, 6.056], [0.175, 9.443, 10.499], [5.413, 10.339, 9.665], [8.444, 2.309, 6.109], [2.328, 6.786, 23.512], [6.936, 6.669, 14.452], [2.324, 1.537, 23.515], [2.625, 7.969, 19.051], [5.825, 9.226, 23.57], [5.739, 2.856, 19.527], [4.072, 1.576, 21.56], [4.245, 2.6, 17.467], [9.326, 5.415, 22.04], [4.076, 2.83, 23.145], [0.577, 8.078, 23.142], [5.533, 8.089, 14.505], [7.574, 8.079, 23.142], [9.31, 0.472, 19.902], [0.778, 6.836, 19.444], [5.876, 0.359, 19.853], [7.575, 1.579, 21.56], [0.576, 2.828, 23.143], [0.611, 1.934, 19.521], [2.326, 9.227, 23.574], [4.038, 10.478, 17.962], [0.577, 4.3, 21.754], [0.572, 1.578, 21.558], [2.326, 3.978, 23.572], [9.324, 6.783, 23.512], [7.573, 6.829, 21.558], [0.489, 5.732, 17.786], [2.103, 9.552, 17.94], [5.824, 6.785, 23.512], [9.326, 3.974, 23.566], [7.606, 0.528, 17.873], [2.328, 0.165, 22.046], [9.323, 9.901, 18.182], [5.825, 1.536, 23.515], [5.825, 5.415, 22.041], [4.154, 5.452, 17.872], [9.329, 5.953, 19.817], [7.334, 6.943, 19.466], [4.089, 6.669, 19.445], [7.575, 9.552, 21.754], [5.826, 0.165, 22.045], [9.326, 9.223, 23.566], [5.826, 3.977, 23.569], [7.536, 1.87, 19.462], [4.073, 6.826, 21.555], [9.352, 3.047, 19.746], [7.939, 8.482, 18.311], [2.322, 5.61, 19.954], [2.378, 2.856, 19.312], [4.075, 4.3, 21.755], [4.075, 8.077, 23.142], [5.907, 0.739, 16.046], [6.031, 4.186, 15.916], [7.576, 2.83, 23.143], [5.987, 9.699, 17.925], [3.992, 1.376, 15.823], [4.076, 9.55, 21.756], [0.679, 0.565, 17.991], [0.581, 1.57, 16.157], [4.061, 1.585, 19.373], [9.327, 0.165, 22.043], [0.579, 9.551, 21.756], [2.326, 5.415, 22.042], [7.575, 4.301, 21.753], [5.762, 8.59, 16.347], [5.805, 5.626, 19.996], [0.274, 2.994, 17.617], [0.211, 8.633, 18.846], [1.447, 8.195, 16.57], [9.326, 1.533, 23.515], [0.575, 6.826, 21.558], [9.496, 2.23, 15.262], [-0.363, 6.912, 15.846], [7.402, 5.616, 18.07], [7.529, 4.771, 14.692], [4.46, 9.867, 13.8], [2.138, 8.624, 14.556], [10.324, 8.508, 14.096], [3.673, 0.842, 11.35], [3.865, 7.266, 14.534], [2.232, 2.621, 15.788], [7.914, 1.002, 15.445], [2.336, 4.169, 17.425], [5.832, 4.187, 17.832], [7.684, 3.074, 17.82], [2.311, 0.362, 19.916], [0.952, 3.571, 12.944], [8.229, 10.251, 13.865], [9.551, 10.351, 16.239], [8.913, 5.063, 16.146], [5.57, 8.054, 19.133], [1.222, 1.827, 11.84], [4.453, 6.179, 11.461], [9.197, 4.451, 18.12]]}, "run_times": ["melt and quench of 2 cells with the learned potential PET-MAD, 64 runs (166 atoms): 3,130 to 5,239 s each on 4 vCPUs (AMD EPYC, Intel Xeon).", "r²SCAN relaxation in VASP, 128 runs (166 atoms): 823 to 12,157 s each on 16 vCPUs (AMD EPYC, Intel Xeon).", "HSE06 single point in VASP, 4 runs (166 atoms): 1,653 to 2,322 s each on 16 vCPUs (AMD EPYC, Intel Xeon)."]}